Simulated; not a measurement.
{"formula": "TiAg", "space_group": "P4/nmm", "property": "relaxed structure and ground state", "method": {"name": "MS2", "program": "VASP 6.6.1", "in_general": "The crystal is relaxed with density functional theory in VASP, a plane-wave PAW code, using MS2, a meta-GGA functional, with spin. DFT starts from a learned potential's guess (PET-MAD or PET-OMat) where that lies near the starting structure, and from the starting structure too where the guess goes far. A few collinear magnetic orders are tried wherever a moment survives, and the relaxation keeps the starting symmetry unless such an order lowers it. All this is at 0 K, for perfectly ordered crystals, without zero-point energy, spin–orbit coupling, a Hubbard U or long-range dispersion forces. VASP gives the energies, forces and stresses, and our own optimiser moves the atoms and the cell, with the stress corrected for the finite cutoff. In our tests, runs on one structure settled in states up to 0.17 eV per atom apart, and volumes were up to 8% too small."}, "values": {"volume_Å3_per_atom": 16.85, "density_g_per_cm3": 7.67, "formation_energy_eV_per_atom": -0.081, "band_gap_eV": 0.0, "magnetic_order": "none"}, "structure": {"origin_choice": 2, "cell": {"a": 2.899, "c": 8.024}, "sites": [["Ti", "2c", 0.25, 0.25, 0.1174], ["Ag", "2c", 0.25, 0.25, 0.6263]], "relaxed_in": "MS2", "starting_structure": "a calculated one from the Materials Project", "before_relaxation": {"space_group": "P4/nmm", "origin_choice": 2, "cell": {"a": 2.904, "c": 8.133}, "sites": [["Ti", "2c", 0.25, 0.25, 0.1165], ["Ag", "2c", 0.25, 0.25, 0.6267]]}}, "notes_on_the_results": {"notes": ["Relaxed TiAg: space group P4/nmm, 4 atoms in the primitive cell, 16.85 Å³ per atom, 7.67 g/cm³", "Neighbours: Ti has 8 Ti (4 at 2.78 and 4 at 2.90 Å) and 4 Ag at 2.90 Å [cuboctahedron]. Ag has 8 Ag (4 at 2.88 and 4 at 2.90 Å) and 4 Ti at 2.90 Å [cuboctahedron].", "Formation energy: −0.081 eV per atom, from hcp Ti (space group P6_3/mmc) and fcc Ag (space group Fm-3m).", "Magnetism: no moments. No lower state came from starting with parallel spins.", "Band gap (MS2): none, so it is a metal. The density of states at the Fermi level, averaged over about 0.1 eV, is 0.28 per eV per atom."]}, "run_times": {"this_calculation": ["VASP, MS2 single point, 3 runs (4 atoms, light settings): from 48 s (324 k-points) to 2.1 min (324 k-points, spin-polarised) on 4 vCPUs, summing to 4.2 min.", "The learned potential PET-OMat, finite-difference Hessian to precondition DFT's relaxation, 2 runs (4 atoms): 8 s each on 4 vCPUs.", "VASP, MS2 relaxation (4 atoms, 294 k-points, 5 steps): 4.3 min on 4 vCPUs (AMD EPYC).", "VASP, MS2 relaxation (4 atoms, 1,620 k-points, 5 steps): 4.5 min on 16 vCPUs (AMD EPYC).", "VASP, MS2 single point with band energies (4 atoms, 726 k-points, bands at 164 k-points): 4.8 min on 4 vCPUs (Intel Xeon).", "Together these used 2.1 vCPU-hours."]}}